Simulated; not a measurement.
{"formula": "PdRhF6", "space_group": "P2_1/c", "property": "magnetic ordering temperature, exchange couplings and magnons", "method": {"name": "r²SCAN fit to collinear orders' energies, with a classical Monte Carlo", "program": "The DFT code and UppASD 6.0.2", "known_error": "On insulators in our tests, it came within a quarter of the measured ordering temperature for 8 of 17, and was mostly too high."}, "notes": ["The couplings are from the energies of collinear orders, with the relaxed crystal held. 21 runs were made, in cells of up to 32 atoms. The k-meshes have 45 to 96 points.", "The magnons are from linear spin-wave theory without anisotropy.", "The Curie–Weiss temperature is much rougher than an ordering temperature, and can have the wrong sign where couplings compete.", "A coupling's neighbours are the number of such pairs that an atom of its first site has, on average.", "With the same couplings, quantum spins S would have mean-field and Curie–Weiss temperatures (S + 1)/S times as large as these classical ones.", "The remaining notes are on the crystal's structure and ground state.", "r²SCAN can choose the wrong magnetic order, or give one to a crystal that really has none."], "caution": "The crystal's structure or ground state is in some doubt; see the notes after the results.", "values": {"neel_temperature_K": 45, "mean_field_temperature_K": 62, "curie_weiss_temperature_K": 24, "model_keeps_the_order": true, "magnon_bandwidth_meV": 56, "fastest_magnon_speed_km_per_s": 17, "slowest_magnon_speed_km_per_s": 5.6, "mean_spins_with_what_they_induce_μB": {"Pd": 1.0}, "chief_couplings": [{"pair": "Pd–Pd", "distance_Å": 4.93, "neighbours": 2, "spins": "parallel", "J_meV": -0.15}, {"pair": "Pd–Pd", "distance_Å": 5.24, "neighbours": 4, "spins": "opposed", "J_meV": -0.42}, {"pair": "Pd–Pd", "distance_Å": 5.29, "neighbours": 4, "spins": "opposed", "J_meV": -0.8}, {"pair": "Pd–Pd", "distance_Å": 5.34, "neighbours": 2, "spins": "parallel", "J_meV": 0.11}, {"pair": "Pd–Pd", "distance_Å": 7.27, "neighbours": 2, "spins": "parallel", "J_meV": 0.96}, {"pair": "Pd–Pd", "distance_Å": 7.63, "neighbours": 2, "spins": "parallel", "J_meV": 4.66}]}, "structure": {"cell": {"a": 4.931, "b": 5.336, "c": 9.026, "beta": 122.28}, "sites": [["Pd", "2a", 0, 0, 0], ["Rh", "2d", 0.5, 0, 0.5], ["F", "4e", 0.0988, 0.1765, 0.4271], ["F", "4e", 0.2634, 0.6838, 0.4243], ["F", "4e", 0.4136, 0.0509, 0.2642]], "relaxed_in": "r²SCAN", "starting_structure": "a calculated one from the Alexandria database"}, "ground_state": {"method": "r²SCAN", "program": "dft", "energy_above_hull_meV_per_atom": 25, "magnetic_order": "antiferromagnetic"}, "notes_on_the_results": {"notes": ["They are fitted to E = −Σ J e·e over pairs of unit vectors, so a positive J favours parallel spins. There are 7 couplings, out to 9.0 Å, which take in those of longer bonds. Of the couplings, 1 is too small to tell from none, and taken as none. The fit has no separate term for 3 bonds within that reach, the shortest at 7.27 Å, so their couplings are either missing or taken in by others. The fit misses the energies by 0.12 meV per spin, where those energies span 14 meV per spin.", "All of one atom's couplings add up to: Pd +16.1 meV. In such a sum each counts as positive where it favours this order. In the model, parallel spins lie 4.9 meV per spin above this order, with the structure held.", "In the model this order is stable against every small turn, so no spiral, canting or other order lies lower.", "The remaining notes are on the crystal's structure and ground state.", "Another structure of this formula, one built by analogy with a form of NiRhF₆, in space group R-3, lies 10 meV per atom below the crystal.", "Without a U, the gap in r²SCAN of a compound with moments on an open d shell can be several times too narrow."]}, "run_times": {"this_property": ["r²SCAN single point, 21 runs (spin-polarised): from 9 s to 30 s (both of those: 32 atoms, 48 k-points) on 16 vCPUs (AMD EPYC), summing to 6.5 min.", "UppASD, classical Heisenberg Monte Carlo temperature scan with the model's ground state and spin waves (2 spins and 16 couplings per cell, supercells of some thousands of spins): 26 s on 16 vCPUs (AMD EPYC).", "Together these used 1.9 vCPU-hours."]}}